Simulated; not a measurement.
{"what": "The passage of one Sb atom through monolayer 1T-SnS₂ with one S vacancy in the upper face.", "series": ["Metals through monolayer 1T-SnS₂ with one S vacancy in the upper face (the metal changes)", "Sb through openings in monolayer 1T-SnS₂ (the opening changes)", "Sb through sheets with one chalcogen vacancy in the upper face (the sheet changes)"], "method": "Plane-wave PAW DFT in our DFT code, with a smooth cutoff about 330 eV, Gaussian smearing of 0.01 eV, a dipole correction and a search for lower electronic states at each minimum and top. Structures, and every value that names no other method, are from r²SCAN+rVV10 on Γ alone, at its own lattice constant. The values of HSE06+rVV10, rev-vdW-DF2, RPBE are single points at those structures, and not their own minima or saddles. HSE06's rVV10 has our DFT code's own fitted damping. RPBE has no dispersion. Each value under energies includes the change that r²SCAN+rVV10 gave on a Γ-centred 3×3 k-mesh. The periodic cell is neutral, with one guest, and the sheet free-standing, with no substrate, metal film or field. Energies are static, with no zero-point or thermal terms, and with collinear spin and no spin–orbit coupling.", "search": "The learned potential PET-MAD-S 1.6 proposed the structures: it dropped the atom on up to ten spots of each face (or of one, where they're alike) and put it at 16 random places in the sheet, all within 2.7 Å of the defect's middle, and relaxed 10 ways through, of which 2 had their minima relaxed in DFT. The minima and tops given here were then relaxed in r²SCAN+rVV10, with every atom free and the cell fixed, the tops by a climbing elastic band. The atom was also dropped into the widest channel in r²SCAN+rVV10 itself. The path is the lowest over all those hops, which may be joined through copies by symmetry. Hops that looked far lower than the highest weren't climbed. No path was tried on which the atom stays behind in place of one of the sheet's, so a lower route may exist. The landings and the path were chosen on the coarser k-mesh. In choosing the deepest minimum, one more within 0.15 eV of the lowest was also compared on the finer one.", "lab_check": "The barriers are unchecked, as we found no measured one for a metal's passage through a known opening. Against related measurements, mostly on supported sheets or bulk crystals, r²SCAN+rVV10 missed two of our marks. Taking a top under the free atom's energy plus 0.3 eV as passable, it gave 4 of 5 reported outcomes (3 of them inferred with DFT's help), but not the only one that was blocked, Au at bilayer silica. For K on graphene it gave a binding 46% (0.46 eV) stronger, and a height just over 7% lower, than those on graphite, against marks of 25% and 7%. It met our marks on 6 bond lengths in graphene's holes (1.2% off on average; 4 are EXAFS fits of N-doped carbon powders) and on adatoms' sites and magnetism (5 of 6 right, but not Co's site).", "known_errors": "The search can miss a lower path or minimum. A second one, with other random starts and twice the effort, moved 5 of 58 random cases' barriers by over 0.1 eV: one down by 0.4 eV (53%), and four up by 8 to 14%. Another learned potential led DFT to a barrier over 0.1 eV lower in 2 of 27 (by 4 to 5%), and to such a deeper minimum in 1 of 28 (by 7% of its binding). Cells about twice as large moved 10 barriers by 0.05 eV on average (1.5% of their mean, but 45% of the smallest), and their binding energies by up to 7%, though the cases that depend most on the k-mesh weren't among them. In 4 cases VASP, on the same structures, differed by up to 0.02 eV in the barrier (at most 8%) and up to 0.13 eV in the binding energy (29% of that one).", "definitions": "A minimum counts if the guest has pulled none of the sheet's atoms from its place and lies within 3.5 Å of the defect's axis, or else only where no other was found. A landing is the lowest such one that an atom dropped from that side relaxed into, which can lie within the sheet, or at which the proposed paths stopped at over 2.0 Å from the middle on that side, if the way from there has the same top. A barrier is the path's top over that landing, so it leaves out the energy to get away again afterwards. The binding energy is the free atom's and the empty sheet's, less that of the deepest minimum that counts, which needn't lie on the path. A height is over the sheet's middle plane, as that lies about the atom. The solid metal is rhombohedral Sb. An atom is out of its place if it has lost over half of its bonds or, except at a landing, if the guest has taken its site. Such exchanges weren't searched for, and can lie much deeper.", "empty_sheet": {"cell": "Sn16S31", "unstrained_lattice_constant_A": 3.655, "faces_are_alike": false, "widest_straight_channel_radius_to_the_nuclei_A": 1.97, "cell_moment_muB": {"r²SCAN+rVV10": 0.0, "HSE06+rVV10": 0.0, "rev-vdW-DF2": 0.0, "RPBE": 0.0}, "highest_filled_and_lowest_empty_level_from_the_upper_vacuum_eV": {"r²SCAN+rVV10": [-6.21, -5.1], "HSE06+rVV10": [-6.47, -4.92]}, "about": "This is the lowest form that was found from starts near the plain cut. One whose atoms have hopped to other sites could be lower.", "largest_move_as_the_opening_relaxed_A": 0.54}, "free_atom_moment_muB": {"r²SCAN+rVV10": 3.0, "HSE06+rVV10": 3.0, "rev-vdW-DF2": 3.0, "RPBE": 3.0}, "energies": {"barrier_from_above_eV": {"r²SCAN+rVV10": 2.37, "HSE06+rVV10": 2.27, "rev-vdW-DF2": 1.94, "RPBE": 2.05}, "barrier_from_below_eV": {"r²SCAN+rVV10": 1.63, "HSE06+rVV10": 1.49, "rev-vdW-DF2": 1.75, "RPBE": 1.77}, "binding_energy_eV": {"r²SCAN+rVV10": 2.47, "HSE06+rVV10": 2.57, "rev-vdW-DF2": 2.33, "RPBE": 1.52}, "top_over_the_free_atom_eV": {"r²SCAN+rVV10": -0.1, "HSE06+rVV10": -0.29, "rev-vdW-DF2": -0.39, "RPBE": 0.52}, "deepest_minimum_over_the_solid_metal_eV": {"r²SCAN+rVV10": 0.32}, "top_over_the_solid_metal_eV": {"r²SCAN+rVV10": 2.69}, "deepest_minimum_over_an_adatom_on_the_perfect_sheet_eV": {"r²SCAN+rVV10": -1.76, "HSE06+rVV10": -1.88, "rev-vdW-DF2": -0.99, "RPBE": -1.06}, "top_over_an_adatom_on_the_perfect_sheet_eV": {"r²SCAN+rVV10": 0.61, "HSE06+rVV10": 0.4, "rev-vdW-DF2": 0.95, "RPBE": 0.98}}, "agreement": {"barrier_from_above": "The 4 functionals span 0.43 eV (18% of r²SCAN+rVV10's value), and agree on the sign.", "binding_energy": "The 4 functionals span 1.05 eV (43% of r²SCAN+rVV10's value), and agree on the sign.", "top_over_the_free_atom": "The 4 functionals span 0.91 eV (910% of r²SCAN+rVV10's value), and differ in sign."}, "rates": {"about": "log₁₀ of the passages a second of an atom at the upper landing, by Arrhenius's law with an assumed, and not calculated, attempt frequency of 10¹³ per second. It leaves out getting away on the far side, and the atom's leaving by easier ways.", "at_100_C": {"r²SCAN+rVV10": -19.0, "HSE06+rVV10": -17.7, "rev-vdW-DF2": -13.2, "RPBE": -14.7, "spread_in_decades": 5.8}, "at_400_C": {"r²SCAN+rVV10": -4.7, "HSE06+rVV10": -4.0, "rev-vdW-DF2": -1.5, "RPBE": -2.3, "spread_in_decades": 3.2}}, "landing_from_above": {"height_A": 2.03, "nearest_neighbours_A": {"Sn": [2.85, 2.85]}, "guest_hirshfeld_moment_muB": 0.51, "guest_bader_charge_e": -0.01, "largest_move_of_a_sheet_atom_A": 0.52, "cell_moment_muB": {"r²SCAN+rVV10": 1.0, "HSE06+rVV10": 1.0, "rev-vdW-DF2": 1.0, "RPBE": 1.0}, "highest_filled_and_lowest_empty_level_from_the_upper_vacuum_eV": {"r²SCAN+rVV10": [-6.22, -5.58], "HSE06+rVV10": [-6.46, -5.47]}}, "landing_from_below": {"height_A": -2.37, "nearest_neighbours_A": {"S": [2.55, 2.66, 2.66], "Sn": [2.84]}, "guest_hirshfeld_moment_muB": 0.01, "guest_bader_charge_e": 0.83, "sheet_bonds_opened": ["S–Sn from 2.64 to 3.78 Å"], "largest_move_of_a_sheet_atom_A": 0.85, "cell_moment_muB": {"r²SCAN+rVV10": 1.0, "HSE06+rVV10": 1.0, "rev-vdW-DF2": 1.0, "RPBE": 1.0}, "highest_filled_and_lowest_empty_level_from_the_upper_vacuum_eV": {"r²SCAN+rVV10": [-5.62, -5.27], "HSE06+rVV10": [-5.75, -5.1]}}, "top_of_the_path": {"height_A": 0.92, "nearest_neighbours_A": {"S": [2.52], "Sn": [2.79, 2.83, 2.95]}, "guest_hirshfeld_moment_muB": 0.14, "guest_bader_charge_e": 0.15, "largest_move_of_a_sheet_atom_A": 1.97, "cell_moment_muB": {"r²SCAN+rVV10": 1.0, "HSE06+rVV10": 1.0, "rev-vdW-DF2": 1.0, "RPBE": 1.0}, "highest_filled_and_lowest_empty_level_from_the_upper_vacuum_eV": {"r²SCAN+rVV10": [-5.8, -5.61], "HSE06+rVV10": [-5.96, -5.51]}, "energy_of_bending_the_sheet_alone_eV": 2.61}, "path": {"about": "From above to below, in r²SCAN+rVV10, without the finer mesh. Energies count from the landing from above, and the images' include the smearing's entropy.", "steps": [{"minimum_eV": 0.0, "height_A": 2.03, "nearest_neighbours_A": {"Sn": [2.85, 2.85]}}, {"hop": "climbed", "top_eV": 2.18, "images_height_A": [2.03, 1.98, 1.49, 1.34, 0.92, 0.39, 0.27, -0.24, -0.7], "images_eV": [0.0, 0.32, 1.62, 1.95, 2.18, 1.74, 1.31, 0.9, 0.41], "images_cell_moment_muB": [1.0, 1.0, 1.0, 1.0, 1.0, 1.0, 1.0, 1.0, 1.0]}, {"minimum_eV": 0.41, "height_A": -0.7, "nearest_neighbours_A": {"S": [2.38, 2.41, 2.44], "Sn": [2.93]}}, {"hop": "climbed", "top_eV": 0.87, "images_height_A": [-0.7, -0.81, -1.38, -2.36, -2.37], "images_eV": [0.41, 0.49, 0.87, 0.48, 0.32], "images_cell_moment_muB": [1.0, 1.0, 1.0, 1.0, 1.0]}, {"minimum_eV": 0.32, "height_A": -2.37, "nearest_neighbours_A": {"S": [2.55, 2.66, 2.66], "Sn": [2.84]}}], "crosses_this_far_from_the_axis_A": 1.6, "higher_paths_tops_eV": [2.24]}, "structures": {"about": "Cartesian positions in Å, from r²SCAN+rVV10, of the guest and of 24 of the sheet's atoms about its way.", "cell": [[14.62, 0.0, 0.0], [-7.31, 12.662, 0.0], [0.0, 0.0, 17.0]], "empty": ["Sn -1.66 0.96 0.51", "S -1.89 -1.12 -1.50", "Sn -3.61 4.19 0.14", "S -1.78 3.39 1.67", "S -3.45 1.99 -1.14", "Sn -0.08 -2.30 -0.35", "S 1.70 -3.05 1.30", "S 0.00 -4.39 -1.63", "Sn 1.95 1.22 -0.35", "S 3.49 0.05 1.30", "S 1.73 -1.00 -1.58", "Sn -0.02 4.22 0.03", "S 1.86 3.09 1.40", "S 0.03 2.20 -1.50", "S -1.86 5.27 -1.41", "Sn 3.62 -2.09 -0.10", "S 3.81 2.20 -1.63", "S 1.82 5.29 -1.45", "Sn -5.43 1.03 0.14", "S -3.83 -0.15 1.67", "S -5.50 -1.03 -1.41", "Sn -3.67 -2.10 0.03", "S -1.75 -3.16 1.40", "S -3.67 -4.22 -1.45"], "landing_from_above": ["Sb -0.02 -0.01 2.05", "Sn -1.82 1.07 0.12", "S -1.84 -1.06 -1.38", "Sn -3.65 4.23 0.00", "S -1.84 3.29 1.49", "S -3.61 2.08 -1.39", "Sn 0.02 -2.11 0.11", "S 1.92 -3.23 1.48", "S 0.00 -4.17 -1.39", "Sn 1.88 1.08 -0.17", "S 3.62 0.01 1.41", "S 1.82 -1.08 -1.50", "Sn -0.01 4.23 -0.03", "S 1.82 3.13 1.41", "S -0.02 2.11 -1.49", "S -1.83 5.28 -1.50", "Sn 3.65 -2.13 -0.04", "S 3.70 2.14 -1.54", "S 1.83 5.28 -1.49", "Sn -5.49 1.05 0.04", "S -3.75 -0.02 1.56", "S -5.47 -1.05 -1.43", "Sn -3.65 -2.11 0.06", "S -1.88 -3.23 1.55", "S -3.64 -4.21 -1.43"], "landing_from_below": ["Sb -1.79 1.03 -2.26", "Sn -1.35 0.78 0.53", "S -1.99 -1.59 -1.86", "Sn -3.64 4.22 -0.05", "S -1.76 3.13 1.37", "S -3.95 2.28 -1.76", "Sn -0.09 -2.16 -0.11", "S 1.77 -3.12 1.49", "S 0.00 -4.29 -1.44", "Sn 1.83 1.16 -0.11", "S 3.59 0.03 1.48", "S 1.79 -1.03 -1.48", "Sn 0.03 4.28 -0.07", "S 1.80 3.24 1.47", "S 0.38 2.52 -1.86", "S -1.84 5.33 -1.47", "Sn 3.61 -2.08 0.05", "S 3.71 2.14 -1.44", "S 1.87 5.36 -1.44", "Sn -5.47 1.04 -0.05", "S -3.59 -0.04 1.38", "S -5.53 -1.07 -1.47", "Sn -3.69 -2.17 -0.06", "S -1.91 -3.18 1.47", "S -3.71 -4.30 -1.44"], "top_of_the_path": ["Sb -0.49 0.24 0.90", "Sn -2.70 1.55 2.07", "S -1.75 -0.82 -1.01", "Sn -3.60 4.27 0.20", "S -1.55 3.81 1.72", "S -3.33 1.87 -0.48", "Sn 0.07 -2.35 0.01", "S 1.94 -3.22 1.40", "S 0.03 -4.31 -1.52", "Sn 1.87 1.15 -0.60", "S 3.47 0.04 1.14", "S 1.77 -1.18 -1.67", "Sn 0.06 4.20 -0.30", "S 1.88 3.10 1.13", "S 0.10 2.31 -1.88", "S -1.94 5.23 -1.54", "Sn 3.67 -2.11 -0.21", "S 3.84 2.15 -1.80", "S 1.91 5.36 -1.72", "Sn -5.58 1.00 0.29", "S -4.29 -0.46 2.02", "S -5.38 -0.99 -1.34", "Sn -3.64 -2.13 0.20", "S -1.79 -3.32 1.53", "S -3.54 -4.08 -1.49"]}, "run_times": ["relaxation with r²SCAN+rVV10 in our DFT code (3 atoms): 7 s on 8 vCPUs (AMD EPYC).", "starting structures, relaxed by the learned potential PET-MAD-S 1.6 (47 atoms): 28 s on 4 vCPUs (AMD EPYC).", "r²SCAN+rVV10 relaxations in our DFT code, with searches for lower electronic states, 28 runs (47 to 48 atoms): 24 to 175 s each on 16 vCPUs (AMD EPYC, AMD EPYC 9755, Intel Xeon).", "a search for resting places and paths, by the learned potential PET-MAD-S 1.6 (48 atoms): 797 s on 8 vCPUs (AMD EPYC).", "r²SCAN+rVV10 climbing elastic band in our DFT code, with a search for lower electronic states at its top, 5 runs (48 atoms): 332 to 820 s each on 16 vCPUs (AMD EPYC, Intel Xeon).", "single points in our DFT code, with searches for lower electronic states, by r²SCAN+rVV10, rev-vdW-DF2, RPBE, 6 runs (1 to 48 atoms): 32 to 1,240 s each on 16 vCPUs (AMD EPYC, AMD EPYC 9755, Intel Xeon).", "HSE06+rVV10 single point in our DFT code, started from r²SCAN+rVV10's, with searches for lower electronic states, 3 runs (48 atoms): 17 to 29 s each on one H100.", "single points in our DFT code, with searches for lower electronic states, by r²SCAN+rVV10 (47 atoms): 73 s on 16 vCPUs (Intel Xeon).", "HSE06+rVV10 single point in our DFT code, started from r²SCAN+rVV10's, with searches for lower electronic states, 2 runs (1 to 47 atoms): 17 to 19 s each on one H200.", "r²SCAN+rVV10 relaxation of the solid metal in our DFT code (2 atoms): 20 s on 8 vCPUs (AMD EPYC)."]}